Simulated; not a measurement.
{"material": "amorphous Mg₅₄Ti₂₁Fe₁₈Ni₇", "nominal_atomic_percent": {"Fe": 18.0, "Mg": 54.0, "Ni": 7.0, "Ti": 21.0}, "how_its_cells_were_made": "The learned potential PET-OMat-S 1.0 cooled 6 melts of about 100 atoms (starting temperature 1500 to 1600 K) at 16 to 18 K/ps, with its pressure corrected to DFT's, to 45% of their starting temperature, and then to 300 K in a few ps. VASP, in r²SCAN at one k-point, with collinear spin from a ferromagnetic start, then relaxed each glass's atoms and volume at 0 K. So fast a quench leaves more disorder than a real glass has, and the composition may really crystallise or unmix.", "caution": "Some of these results are doubtful; see the notes after them.", "cell": "Number 6 of 6. One cell's values scatter about the glass's.", "atoms_in_the_cell": {"Fe": 18, "Mg": 54, "Ni": 7, "Ti": 21}, "structure": {"method": "A learned potential's quench, relaxed in r²SCAN by VASP.", "cubic_cell_side_angstrom": 12.265, "positions_angstrom": {"Fe": [[8.21, 1.91, 4.45], [5.18, 2.62, 0.74], [9.53, 6.33, 5.36], [9.21, 2.11, 2.19], [10.1, 7.16, 1.67], [7.47, 2.48, 0.61], [9.38, 4.09, 3.43], [8.5, 8.86, 2.46], [2.45, 5.4, 11.11], [6.0, 2.78, 4.82], [6.47, 4.18, 9.39], [2.59, 6.03, 6.88], [6.52, 6.7, 5.05], [5.38, 5.01, 3.9], [4.63, 2.84, 8.84], [2.72, 3.76, 7.54], [3.66, 4.32, 5.37], [4.44, 3.9, 11.03]], "Mg": [[1.47, 10.81, 2.11], [4.99, 7.76, 6.93], [4.39, 10.25, 3.79], [6.43, 10.39, 1.68], [2.02, 10.88, 9.79], [7.75, 7.27, 0.15], [3.54, 6.91, 4.46], [10.53, 5.93, 8.13], [11.77, 3.2, 1.62], [1.34, 0.7, 12.09], [10.18, 3.76, 6.21], [11.62, 11.14, 4.39], [9.43, 0.26, 6.48], [9.47, 11.6, 9.56], [9.73, 2.67, 8.81], [8.82, 11.52, 3.57], [11.24, 0.23, 1.62], [12.09, 1.08, 9.65], [0.18, 10.96, 7.3], [8.86, 8.42, 9.57], [2.51, 0.99, 8.16], [4.6, 9.12, 9.46], [3.9, 0.32, 1.67], [11.81, 8.76, 9.16], [2.11, 12.16, 5.21], [8.5, 12.15, 0.56], [6.82, 10.5, 10.9], [4.12, 10.78, 6.75], [1.83, 8.04, 11.11], [5.65, 0.16, 8.61], [11.1, 7.02, 11.4], [11.88, 4.18, 10.93], [3.88, 10.33, 12.18], [1.61, 9.22, 4.73], [9.93, 2.12, 11.72], [9.51, 9.45, 12.26], [7.19, 2.36, 7.29], [1.52, 1.49, 2.95], [12.16, 7.33, 6.11], [11.06, 1.97, 4.15], [0.08, 1.66, 6.72], [9.85, 9.4, 6.83], [1.8, 4.53, 3.4], [5.73, 7.59, 2.46], [4.02, 1.06, 10.93], [0.74, 5.85, 1.03], [8.9, 5.05, 10.39], [7.06, 10.0, 7.64], [12.11, 10.4, 11.83], [2.77, 8.05, 1.82], [4.72, 7.24, 11.7], [2.2, 8.51, 7.81], [4.15, 5.24, 1.45], [2.44, 3.21, 0.6]], "Ni": [[10.61, 10.11, 2.16], [8.13, 4.83, 7.81], [6.01, 0.3, 0.16], [2.12, 2.51, 5.24], [4.39, 0.59, 4.24], [0.98, 6.99, 3.67], [0.04, 3.64, 8.35]], "Ti": [[6.57, 6.61, 9.42], [4.21, 2.83, 3.26], [6.45, 0.1, 5.33], [3.9, 5.72, 9.19], [11.17, 5.78, 3.53], [6.55, 1.07, 2.61], [9.43, 4.74, 1.05], [7.86, 7.06, 7.01], [8.24, 6.48, 3.21], [12.09, 8.35, 2.03], [6.85, 2.02, 10.64], [0.81, 4.52, 6.13], [6.56, 4.67, 11.93], [2.17, 3.32, 9.92], [7.31, 9.01, 4.68], [7.69, 4.55, 5.3], [5.44, 4.79, 6.97], [4.36, 1.98, 6.33], [10.15, 8.45, 4.1], [7.04, 3.85, 2.56], [1.14, 5.83, 8.92]]}}, "density": {"method": "The volume that VASP's r²SCAN gave after the learned potential's quench.", "known_error": "Against 31 measured amorphous metals it was 3% high on average, and its root-mean-square error in a change was 9%.", "g_per_cm3": 3.36}, "notes_on_the_results": {"caution": ["Some or all of this alloy's cells have partly unmixed, into domains about as wide as a cell. So the values can depend on the cell's size, and needn't be a uniform glass's."]}}